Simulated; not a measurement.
{"fragment": "CH3I", "formula": "CH3I", "face": "β-Mo₂N(001)", "about": "Part of a network of reactions for the thermal atomic layer deposition of Mo2N on itself. The slab was cut from the crystal at rev-vdW-DF2's lattice (a = 4.244, c = 7.987 Å), and is 10.3 Å thick, with its lowest 67% of atoms held and Mo and N outermost. In rev-vdW-DF2 it had the lowest surface energy of 12 endings with the film's own formula, of 8 low-index faces that aren't polar, each in its smallest cell. In rev-vdW-DF2's tests of this slab with Cl, CO and an adatom, a finer k-mesh than the energies' moved an energy of adsorption by up to 0.03 eV (1.3%), a wider cell (where the site was the same) by 0.01 eV (0.4%), and more held layers by 0.01 eV (0.6%), where the percentages are of those energies' mean size. In rev-vdW-DF2 3.5% of the bulk crystal's phonon modes are imaginary, down to 125i cm⁻¹, so it may distort, though this slab didn't. By that functional's static energies this ending would take up more N wherever the film is stable, so a lone fragment here binds to a face that would probably be partly covered. Vibrations are taken on a rigid slab, so by the reduced mass the stretch of a bond to one of its N, other than H's, can be a quarter or more too low. The film is taken to be this form of the crystal, though it may grow in another, or be amorphous.", "method": "Plane-wave PAW DFT. rev-vdW-DF2 made the structures and vibrations, from starts that learned potentials proposed, and r²SCAN+rVV10, optB88-vdW and RPBE are single points on those structures. optB88-vdW is close kin to rev-vdW-DF2, so their agreement shows little, and RPBE has no dispersion, so it binds large fragments too weakly. A star marks what is adsorbed. Each fragment is alone in its cell on a clean face, where a film that grows is crowded and rough. Energies are electronic, with no zero-point energy unless they say so. The slab is Mo72N36, with its lowest 72 atoms held, in a cell of 1.08 nm² by 27.5 Å, with a dipole correction. Its k-mesh is 2×2 shifted for structures and 3×3 shifted for energies, which are extrapolated from a Gaussian smearing of 0.2 eV. Each energy had a search for lower electronic states. rev-vdW-DF2's also tested for a magnet, and the other methods have spin only where it found one. Free molecules and solids were relaxed in rev-vdW-DF2 too, in cells and meshes of their own, and each method has one cutoff for them and the slab. Atoms count as bonded within 1.22 times the sum of their covalent radii plus 0.1 Å, and hollows of different stacking aren't told apart. Wavenumbers are with the slab held still, so by the reduced mass the stretch of a bond to one of its atoms is too low, by up to about half where that atom is much the lighter.", "search": "The learned potential PET-MAD relaxed 40 starts, which were made by docking it at random sites. It then tried 16 changes to the lowest. Another learned potential relaxed 96 more starts. DFT relaxed 5 of the proposed structures.", "known_errors": ["Against 9 binding energies of H, O and small molecules on Ru, Rh and Ir, derived from measurements, the mean absolute error was 0.33 eV (29% of the mean size) in rev-vdW-DF2, 0.49 (43%) in r²SCAN+rVV10, 0.33 (29%) in optB88-vdW and 0.29 (25%) in RPBE. In rev-vdW-DF2, all of them were too strong. RPBE's error is mostly that of NH₃ and two alkanes, which it binds too weakly or not at all. In rev-vdW-DF2, 7 differences between them of over 0.2 eV (0.61 on average) were 25% off, and 100% had the right sign. So rev-vdW-DF2 missed our pass mark (0.2 eV and 25%, with differences under 50% off and 85% right in sign). Trends between faces are barely tested. No measured case had a halogen, a precursor or a large ligand, or was on Mo or a compound.", "A random 75 early fragments were searched again, about three times as hard and from another seed. In rev-vdW-DF2 that found a state over 0.1 eV lower (3% of a mean formation energy) in 6 of them, by at most 0.8 eV. The larger ones among them had had about 50 to 65 starts on PET-MAD, where later ones have 112."], "first_starts_that_became_something_else_on_PET-MAD": {"CH3* + I*": 1}, "adsorption_energy_eV": {"reaction": "CH3I(g) → CH3I*", "rev-vdW-DF2": -1.15, "r²SCAN+rVV10": -1.22, "optB88-vdW": -1.15, "RPBE": -0.37, "range": "0.85 eV, 87% of their mean size (0.07 eV without RPBE)", "signs": "agree"}, "formation_energy_eV": {"reaction": "CH4(g) + HI(g) → CH3I* + H2(g)", "rev-vdW-DF2": -0.49, "r²SCAN+rVV10": -0.48, "optB88-vdW": -0.52, "RPBE": 0.36, "range": "0.88 eV, 190% of their mean size (0.04 eV without RPBE)", "signs": "differ, but only by RPBE's"}, "desorption": {"about": "Whole, by detailed balance with an ideal gas, assuming that every collision sticks with no barrier, on 15 sites a nm². It may react sooner. The adsorbate's atoms vibrate harmonically on a rigid slab, with imaginary modes and those under 50 cm⁻¹ raised to that, which understates the entropy of what is loosely bound.", "°C": [200, 300, 400], "rev-vdW-DF2_zero_point_change_on_adsorbing_eV": -0.02, "free_energy_of_adsorption_at_10_Pa_eV": {"rev-vdW-DF2": [-0.06, 0.16, 0.37], "r²SCAN+rVV10": [-0.13, 0.09, 0.3], "optB88-vdW": [-0.06, 0.16, 0.37], "RPBE": [0.72, 0.93, 1.15]}, "log10_rate_constant_per_s": {"rev-vdW-DF2": [3.2, 5.2, 6.5], "r²SCAN+rVV10": [2.5, 4.6, 6.0], "optB88-vdW": [3.2, 5.2, 6.5], "RPBE": [11.5, 12.0, 12.3], "range": [9.0, 7.4, 6.3], "range_without_RPBE": [0.7, 0.6, 0.5]}}, "in_rev-vdW-DF2": {"bonded": "I to 2 Mo", "bonds_to_the_slab_Å": {"I5–Mo(s)": [2.88, 2.89]}, "own_bonds_Å": {"C1–H2": 1.09, "C1–H3": 1.09, "C1–H4": 1.09, "C1–I5": 2.3}, "bader_charge_e": -0.15, "bader_charges_e": {"C1": -0.19, "H2": 0.04, "H3": 0.03, "H4": 0.03, "I5": -0.07}, "work_function_eV": {"clean": 4.15, "with_it": 3.75}, "d_band_centre_of_the_bonded_atoms_when_clean_eV": -0.3, "largest_move_of_a_slab_atom_Å": 0.12, "wavenumbers_cm-1": "38 45 76 84 88 110 323 725 731 1096 1388 1391 2974 3104 3110", "structure_Å": "C1 0.00 0.00 3.65; H2 -0.91 0.05 3.05; H3 0.16 0.89 4.25; H4 0.10 -0.93 4.21; I5 1.68 -0.02 2.08; Mo(s) 0.88 -1.42 -0.32; Mo(s) 0.90 1.50 -0.24"}, "run_times": ["a search for a fragment's poses with the learned potential PET-MAD (113 atoms): 150 s on 16 vCPUs (AMD EPYC).", "relaxations with a learned potential, and not DFT (113 atoms): 18 s on one shared H100.", "rev-vdW-DF2 relaxation of a slab, 6 runs (108 to 113 atoms): 56 to 874 s each on 16 vCPUs (AMD EPYC, Intel Xeon).", "rev-vdW-DF2 single point on a slab, with a search for lower electronic states, 3 runs (108 to 113 atoms): 31 to 1,487 s each on 16 vCPUs (AMD EPYC, Intel Xeon).", "r²SCAN+rVV10 single point on a slab, with a search for lower electronic states, 2 runs (108 to 113 atoms): 227 to 334 s each on 16 vCPUs (AMD EPYC).", "optB88-vdW single point on a slab, with a search for lower electronic states, 2 runs (108 to 113 atoms): 95 to 170 s each on 16 vCPUs (Intel Xeon).", "RPBE single point on a slab, with a search for lower electronic states, 2 runs (108 to 113 atoms): 122 to 130 s each on 16 vCPUs (Intel Xeon).", "rev-vdW-DF2 force constants of an adsorbate by finite differences in the DFT code (113 atoms): 879 s on 16 vCPUs (AMD EPYC)."]}